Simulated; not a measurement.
{"formula": "CrNbO4", "space_group": "Pbcn", "property": "magnetic ground state among collinear orders", "method": {"name": "r²SCAN+U (U = 1 eV on Cr)", "program": "dft", "known_error": "On oxides and halides with a U in our tests, it told rightly whether a magnet has a net moment or is an antiferromagnet in 158 of 184, missed measured ordered moments by 0.3 μB on average, and gave an order to 10 of 11 that really have none. Its competing phases and elements may have used any of our builds. Put on one zero, their energies agreed within 0.13 meV per atom in nine of ten, but about one magnetic run in fifty ended in another state."}, "notes": ["The moments are spins alone, and a site's is that within a sphere whose radius is about 0.4 of its atom's shortest bond.", "In our tests on oxides, the gap in r²SCAN with a U missed measured ones by 0.5 eV on average, and was about as often too wide as too narrow."], "caution": "Some of these results are doubtful; see the notes after them.", "values": {"magnetic_order": "antiferromagnetic", "kind_of_order_is_decided_in_this_method": true, "net_moment_μB_per_formula_unit": 0.0, "site_moments_μB": {"Cr": [2.37, -2.37]}, "list_of_orders": [{"order": "spins opposed in all of the Cr–Cr pairs at 2.89 Å, all at 4.49 Å, none at 4.89 Å and half at 5.40 Å", "energy_meV_per_magnetic_atom": -26}, {"order": "the ground state's order (spins opposed in all of the Cr–Cr pairs at 2.89 Å, none at 4.49 Å, none at 4.89 Å and all at 5.40 Å)", "energy_meV_per_magnetic_atom": -26}, {"order": "spins opposed in all of the Cr–Cr pairs at 2.89 Å, none at 4.49 Å, none at 4.89 Å and none at 5.40 Å", "energy_meV_per_magnetic_atom": -25}, {"order": "spins opposed in half of the Cr–Cr pairs at 2.89 Å, none at 4.49 Å, all at 4.89 Å and half at 5.40 Å", "energy_meV_per_magnetic_atom": -13.1}, {"order": "parallel spins", "energy_meV_per_magnetic_atom": 0}]}, "structure": {"cell": {"a": 4.514, "b": 11.574, "c": 4.868}, "sites": [["Cr", "4c", 0, 0.0645, 0.25], ["Nb", "4c", 0, 0.3283, 0.25], ["O", "8d", 0.2289, 0.1899, 0.0768], ["O", "8d", 0.2425, 0.0612, 0.5836]], "relaxed_in": "r²SCAN+U (U = 1 eV on Cr)", "starting_structure": "a calculated one from the Materials Project"}, "ground_state": {"method": "r²SCAN+U", "program": "dft", "energy_above_hull_meV_per_atom": 0}, "notes_on_the_results": {"notes": ["By their coarse meshes of k-points, the list's energies can be several meV off.", "Spins are opposed in all of the Cr–Cr pairs at 2.86 Å. The spins form alternating (001) layers, 2.4 Å apart.", "This is the lowest state found from 12 collinear starts. The list's distances and energies, per Cr, are from rougher runs with fewer k-points, on the structure relaxed from parallel spins. With the two compared states relaxed and with the full k-points, this state lies 32 meV per Cr below parallel spins. The list leaves out further states, from −13.1 up."]}}